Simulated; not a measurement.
{"fragment": "CH3C(O)2CC(CH2)O", "formula": "C5H5O3", "face": "Mo(111)", "about": "Part of a network of reactions for the thermal atomic layer deposition of Mo on itself. The slab was cut from the crystal at rev-vdW-DF2's lattice (a = 3.149 Å), and is 9.7 Å thick, with its lowest 50% of atoms held. In rev-vdW-DF2 its surface energy is 8% above that of the lowest face that was tried, (110). In rev-vdW-DF2's tests of this slab with Cl, CO and an adatom, a finer k-mesh than the energies' moved an energy of adsorption by up to 0.03 eV (1.5%), a wider cell (where the site was the same) by 0.010 eV (0.6%), and more held layers by 0.06 eV (3.7%), where the percentages are of those energies' mean size.", "method": "Plane-wave PAW DFT. rev-vdW-DF2 made the structures and vibrations, from starts that learned potentials proposed, and r²SCAN+rVV10, optB88-vdW and RPBE are single points on those structures. optB88-vdW is close kin to rev-vdW-DF2, so their agreement shows little, and RPBE has no dispersion, so it binds large fragments too weakly. A star marks what is adsorbed. Each fragment is alone in its cell on a clean face, where a film that grows is crowded and rough. Energies are electronic, with no zero-point energy unless they say so. The slab is Mo84, with its lowest 42 atoms held, in a cell of 1.20 nm² by 27.5 Å, with a dipole correction. Its k-mesh is 2×2 shifted for structures and 3×3 shifted for energies, which are extrapolated from a Gaussian smearing of 0.2 eV. Each energy had a search for lower electronic states. rev-vdW-DF2's also tested for a magnet, and the other methods have spin only where it found one. Free molecules and solids were relaxed in rev-vdW-DF2 too, in cells and meshes of their own, and each method has one cutoff for them and the slab. Atoms count as bonded within 1.22 times the sum of their covalent radii plus 0.1 Å, and hollows of different stacking aren't told apart. Wavenumbers are with the slab held still, so by the reduced mass the stretch of a bond to one of its atoms is too low, by up to about half where that atom is much the lighter.", "search": "The learned potential PET-MAD relaxed 112 starts, which were made by docking it at random sites. It then tried 96 changes to the lowest. Another learned potential relaxed 144 more starts. DFT relaxed 4 of the proposed structures.", "known_errors": ["Against 9 binding energies of H, O and small molecules on Ru, Rh and Ir, derived from measurements, the mean absolute error was 0.33 eV (29% of the mean size) in rev-vdW-DF2, 0.49 (43%) in r²SCAN+rVV10, 0.33 (29%) in optB88-vdW and 0.29 (25%) in RPBE. In rev-vdW-DF2, all of them were too strong. RPBE's error is mostly that of NH₃ and two alkanes, which it binds too weakly or not at all. In rev-vdW-DF2, 7 differences between them of over 0.2 eV (0.61 on average) were 25% off, and 100% had the right sign. So rev-vdW-DF2 missed our pass mark (0.2 eV and 25%, with differences under 50% off and 85% right in sign). Trends between faces are barely tested. No measured case had a halogen, a precursor or a large ligand, or was on Mo or a compound.", "A random 75 early fragments were searched again, about three times as hard and from another seed. In rev-vdW-DF2 that found a state over 0.1 eV lower (3% of a mean formation energy) in 6 of them, by at most 0.8 eV. The larger ones among them had had about 50 to 65 starts on PET-MAD, where later ones have 112."], "first_starts_that_became_something_else_on_PET-MAD": {"CH3C(O)CC(CH2)O* + O*": 15, "CH3C(O)O* + CH2C(C)O*": 5, "cyclo[C(C(CH2)(O))C(CH3)(O)O]*": 5, "CH3C(O)C(O)C(CH2)O*": 3, "others": 5}, "formation_energy_eV": {"reaction": "5 CH4(g) + 3 H2O(g) → CH3C(O)2CC(CH2)O* + 10.5 H2(g)", "rev-vdW-DF2": 2.36, "r²SCAN+rVV10": 2.69, "optB88-vdW": 2.23, "RPBE": 5.23, "range": "3.00 eV, 96% of their mean size (0.46 eV without RPBE)", "signs": "agree"}, "in_rev-vdW-DF2": {"bonded": "C to 2 Mo (×3); O to 1 Mo; C to 1 Mo; O to 2 Mo (×2)", "bonds_to_the_slab_Å": {"C1–Mo(s)": [2.36, 2.37], "C4–Mo(s)": [2.33, 2.46], "O5–Mo(s)": [1.99], "C6–Mo(s)": [2.16, 2.45], "C7–Mo(s)": [2.67], "O12–Mo(s)": [2.12, 2.15], "O13–Mo(s)": [2.11, 2.19]}, "own_bonds_Å": {"C1–C4": 1.47, "C4–O5": 1.36, "C4–C6": 1.44, "C6–C7": 1.53, "C7–C8": 1.52, "C7–O12": 1.45, "C7–O13": 1.47}, "bader_charge_e": -2.63, "bader_charges_e": {"C1": -0.36, "C4": 0.41, "O5": -1.05, "C6": -0.48, "C7": 0.84, "C8": 0.04, "O12": -1.07, "O13": -1.06}, "work_function_eV": {"clean": 4.27, "with_it": 4.27}, "d_band_centre_of_the_bonded_atoms_when_clean_eV": -0.14, "largest_move_of_a_slab_atom_Å": 0.24, "wavenumbers_cm-1": "144 165 176 200 235 247 271 313 329 363 393 431 466 502 539 572 608 638 659 688 807 858 886 917 1013 1037 1065 1125 1188 1255 1343 1360 1422 1432 2882 2962 2988 3032 3054", "poses_and_their_eV_above_it_on_the_structures_mesh": [["C to 2 Mo (×3); O to 1 Mo; C to 1 Mo; O to 2 Mo (×2)", 0.0], ["C to 2 Mo (×3); O to 1 Mo (×2); O to 2 Mo", 0.08], ["C to 2 Mo (×3); O to 1 Mo; O to 2 Mo (×2)", 0.26], ["C to 1 Mo; C to 2 Mo (×2); O to 2 Mo (×3)", 0.27]], "structure_Å": "C1 0.00 0.00 1.61; H2 0.85 -0.53 2.07; H3 -0.18 1.00 2.06; C4 -1.25 -0.78 1.59; O5 -2.40 -0.17 2.01; C6 -1.25 -2.15 1.15; C7 -2.36 -3.06 1.69; C8 -2.38 -3.05 3.21; H9 -1.39 -3.32 3.59; H10 -3.11 -3.80 3.55; H11 -2.67 -2.06 3.58; O12 -2.12 -4.42 1.25; O13 -3.73 -2.80 1.23; Mo(s) -0.51 -0.61 -0.61; Mo(s) 1.21 1.30 0.04; Mo(s) -3.09 0.01 0.16; Mo(s) 0.39 -3.08 0.08; Mo(s) -3.86 -4.55 0.05; Mo(s) -1.33 -5.03 -0.65; Mo(s) -4.67 -2.09 -0.62"}, "run_times": ["a search for a fragment's poses with the learned potential PET-MAD (97 atoms): 1,447 s on 16 vCPUs (Intel Xeon).", "relaxations with a learned potential, and not DFT (97 atoms): 45 s on one shared H100.", "rev-vdW-DF2 relaxation of a slab, 5 runs (84 to 97 atoms): 71 to 479 s each on 16 vCPUs (AMD EPYC, Intel Xeon).", "rev-vdW-DF2 single point on a slab, with a search for lower electronic states, 4 runs (84 to 97 atoms): 73 to 595 s each on 16 vCPUs (AMD EPYC, Intel Xeon).", "r²SCAN+rVV10 single point on a slab, with a search for lower electronic states, 2 runs (84 to 97 atoms): 220 to 329 s each on 16 vCPUs (AMD EPYC).", "optB88-vdW single point on a slab, with a search for lower electronic states, 2 runs (84 to 97 atoms): 70 to 129 s each on 16 vCPUs (AMD EPYC).", "RPBE single point on a slab, with a search for lower electronic states, 2 runs (84 to 97 atoms): 80 to 83 s each on 16 vCPUs (AMD EPYC).", "rev-vdW-DF2 force constants of an adsorbate by finite differences in the DFT code, 3 runs (97 atoms): 710 to 1,058 s each on 16 vCPUs (AMD EPYC, Intel Xeon)."]}